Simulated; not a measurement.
{"formula": "AgCuVO4", "space_group": "Pnma", "property": "relaxed structure and formation energy", "method": {"name": "r²SCAN", "program": "dft", "known_error": "On oxides and halides in our tests, it missed measured formation enthalpies by 0.07 eV per atom and volumes by 1% on average. Its competing phases and elements may have used one too. Put on one zero, their energies agreed within 0.13 meV per atom in nine of ten, but about one magnetic run in fifty ended in another state."}, "notes": ["A learned potential took the relaxation's first steps, and DFT finished it. No distortion of lower symmetry was looked for, except any that an order of spins or orbitals brings, so the crystal may be unstable against one.", "The hull is built from a list of measured and predicted phases of these elements, in the same method. Most of those were relaxed by a learned potential and then loosely by DFT, which in a few left the potential's cell as it was.", "In our tests the cohesive energies of 22 transition metals missed by 0.4 eV per atom on average, and a compound carries its elements' errors in proportion.", "A label such as O1 counts that element's sites, in the structure's order.", "The formation energy is relative to fcc Ag, fcc Cu, bcc V and O₂ molecules.", "Our list of phases has no other structure of this formula, so none was compared.", "r²SCAN binds monovalent Cu in oxides too weakly against divalent Cu and the metal, by about 0.1 eV for each Cu atom in our test against measurement. So it makes Cu₂O unstable against CuO and Cu, though the real one is stable.", "Its gap is called direct or indirect in the zone of the magnetic cell, which is twice as large as the crystal's primitive cell and folds its bands.", "r²SCAN can choose the wrong magnetic order, or give one to a crystal that really has none."], "caution": "Some of these results are doubtful; see the notes after them.", "values": {"formation_energy_eV_per_atom": -1.534, "energy_above_hull_meV_per_atom": 11, "cohesive_energy_eV_per_atom": 4.79, "band_gap_eV": 1.12, "gap_is_direct": true, "least_direct_gap_eV": 1.12, "density_g_per_cm3": 5.7, "volume_Å3_per_atom": 11.92, "magnetic_order": "antiferromagnetic", "kind_of_order_is_decided_in_this_method": true, "net_moment_μB_per_formula_unit": 0.0, "dimensions_of_bonding": 3, "is_polar": false, "nearest_neighbours_Å": {"V–O": 1.68, "Cu–O": 1.92, "Ag–O": 2.29}, "neighbours": {"Ag": "10 O at 2.29 to 3.06 Å and 2 V at 2.92 and 3.04 Å [2 more O at 3.64 Å]", "Cu": "6 O (2 at 1.92, 2 at 2.03 and 2 at 2.52 Å) [CuO₆ octahedron, uneven bonds, angles 78 to 102°]", "V": "4 O (1 at 1.68, 2 at 1.71 and 1 at 1.81 Å) and 2 Ag at 2.92 and 3.04 Å [VO₄ tetrahedron, angles 105 to 112°]", "O1": "1 V at 1.81 Å, 2 Cu at 2.03 Å and 1 Ag at 2.39 Å", "O2": "1 V at 1.68 Å, 2 Cu at 2.52 Å and 2 Ag at 2.52 and 2.70 Å", "O3": "1 V at 1.71 Å, 1 Cu at 1.92 Å (V–O–Cu 137°) and 1 Ag at 2.29 Å"}, "shortest_distances_of_other_pairs_Å": {"Cu–V": 3.33, "Ag–Cu": 3.34, "Cu–Cu": 3.38}, "lowest_mixture_of_other_formulas": [{"formula": "AgVO3", "space_group": "Cm", "share_of_atoms": 0.714, "formation_energy_eV_per_atom": -1.854, "structure_is_from": "the Materials Project"}, {"formula": "CuO", "space_group": "C2/c", "share_of_atoms": 0.286, "formation_energy_eV_per_atom": -0.771, "structure_is_from": "the Materials Project"}], "energy_above_that_mixture_meV_per_atom": 11}, "structure": {"cell": {"a": 9.169, "b": 6.763, "c": 5.381}, "sites": [["Ag", "4c", 0.1385, 0.25, 0.4799], ["Cu", "4a", 0, 0, 0], ["V", "4c", 0.31, 0.25, 0.9369], ["O", "4c", 0.1132, 0.25, 0.9222], ["O", "4c", 0.3716, 0.25, 0.2305], ["O", "8d", 0.1247, 0.5483, 0.2792]], "relaxed_in": "r²SCAN", "before_relaxation": {"source": "a calculated one from the Materials Project", "space_group": "Pnma", "cell": {"a": 9.287, "b": 6.928, "c": 5.442}, "sites": [["Ag", "4c", 0.1383, 0.25, 0.473], ["Cu", "4a", 0, 0, 0], ["V", "4c", 0.3098, 0.25, 0.9306], ["O", "4c", 0.1102, 0.25, 0.9174], ["O", "4c", 0.3692, 0.25, 0.2281], ["O", "8d", 0.1249, 0.5459, 0.2765]]}}, "measured": ["The measured magnetic order of its Cu atoms is antiferromagnetic, by heat capacity and spin resonance, on a polycrystal, at low temperature (Möller et al., arXiv:0906.3447, 2009).", "The measured Néel temperature of its Cu atoms is about 2.5 K, by heat capacity, on a polycrystal (Möller et al., arXiv:0906.3447, 2009).", "A real order can be non-collinear, or repeat over a longer distance than any of the few arrangements that are calculated."], "notes_on_the_results": {"notes": ["Through its 10 O, Ag shares faces with 2 Cu and 2 V, edges with 4 Ag, 4 Cu and 1 V, and corners with 8 Ag and 2 V. Through its 6 O, Cu shares faces with 2 Ag, edges with 4 Ag and 2 Cu, and corners with 6 V. Through its 4 O, V shares faces with 2 Ag, an edge with 1 Ag, and corners with 2 Ag and 6 Cu.", "The relaxed crystal is itself among the listed phases, one from the Materials Project, and the Materials Project or the COD lists a sample in its space group.", "Without a U, the gap in r²SCAN of a compound with moments on an open d shell can be several times too narrow."]}, "run_times": {"relaxation_and_ground_state": ["The learned potential PET-OMat, first guess at the structure, which DFT may not use (28 atoms): 8 s on 4 vCPUs (Intel Xeon).", "r²SCAN single point, 2 runs (28 atoms): 12 s (72 k-points, light settings) and 22 s (36 k-points, spin-polarised) on 4 vCPUs (AMD EPYC).", "r²SCAN single point, 21 runs (spin-polarised): from 12 s (28 atoms, 72 k-points, light settings) to 94 s (56 atoms, 36 k-points, light settings) on 16 vCPUs, summing to 13 min.", "r²SCAN relaxation, 3 runs (spin-polarised): from 23 s (28 atoms, 36 k-points, 6 steps) to 60 s (56 atoms, 16 k-points, 6 steps) on 16 vCPUs (AMD EPYC), summing to 2.0 min.", "r²SCAN single point with band energies, 2 runs (56 atoms, 60 k-points, spin-polarised): 2.0 min (bands at 14 k-points) and 2.6 min (bands at 41 k-points) on 16 vCPUs (AMD EPYC).", "Together these used 5.3 vCPU-hours."]}}